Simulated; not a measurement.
{"formula": "KBa2CeF8", "space_group": "I-4m2", "property": "band gap", "method": {"name": "HSE06, without phonons or spin–orbit coupling", "program": "dft", "known_error": "We have no test on such magnets, and in our tests on 44 magnetic insulators of 3d metals HSE06 missed the measured gap by 0.7 eV on average."}, "notes": ["Coordinates of k are in the reciprocal axes of the conventional cell.", "The remaining notes are on the crystal's structure and ground state.", "r²SCAN+U can choose the wrong magnetic order, or give one to a crystal that really has none."], "caution": "The crystal's structure or ground state is in some doubt; see the notes after the results.", "values": {"band_gap_eV": 4.78, "gap_type": "direct", "valence_top_at": "zone-boundary point k = (0.5, 0, 0.5)", "conduction_bottom_at": "zone-boundary point k = (0.5, 0, 0.5)", "least_direct_gap_eV": 4.78, "sizes_of_the_largest_moments_within_atomic_spheres_μB": {"Ce": 0.95}}, "structure": {"cell": {"a": 6.026, "c": 12.124}, "sites": [["K", "2a", 0, 0, 0], ["Ba", "2b", 0, 0, 0.5], ["Ba", "2c", 0, 0.5, 0.25], ["Ce", "2d", 0, 0.5, 0.75], ["F", "16j", 0.2299, 0.2626, 0.6347]], "relaxed_in": "r²SCAN+U (U = 1 eV on Ce)", "starting_structure": "a calculated one from the Alexandria database"}, "ground_state": {"method": "r²SCAN+U", "program": "dft", "energy_above_hull_meV_per_atom": 15, "band_gap_eV": 2.04, "magnetic_order": "ferromagnetic", "kind_of_order_is_decided_in_this_method": false}, "notes_on_the_results": {"notes": ["Both edges belong to the majority spin.", "The valence bands are as high at the zone-boundary point k = (0.5, 0.5, 0), to within 0.01 eV.", "HSE06 was started in more than one way, since it can stay in whichever state of an open shell it begins with.", "The run that is given began from a filling of the orbitals that a search in PBEsol+U had found, with a U on the d or f orbitals in its semilocal first stage alone.", "It ends 11 meV per atom below the state that HSE06 reaches from r²SCAN+U's moments alone, on the same structure.", "Its orbitals have less symmetry than the structure, which wasn't relaxed in that state.", "A distortion would probably widen the gap, and an edge may lie at only some of the k-points that the structure makes equivalent.", "The remaining notes are on the crystal's structure and ground state.", "The magnetic order is undecided, since the lowest states are too close to rank with confidence.", "An order of the f orbitals strains the crystal by up to 0.4% and shifts atoms by up to 0.02 Å, which is averaged out in the structure that is given."]}, "run_times": {"this_property": ["HSE06 single point with band energies, 3 runs (12 atoms, 32 k-points, bands at 1 k-point, spin-polarised): 2.0 to 3.2 min each on 16 vCPUs (Intel Xeon), summing to 7.5 min.", "PBEsol+U single point (12 atoms, 16 k-points, spin-polarised): 32 s on 4 vCPUs (Intel Xeon).", "PBEsol+U single point (12 atoms, 16 k-points, spin-polarised): 7 s on 16 vCPUs (Intel Xeon).", "PBEsol+U search for the lowest filling of the orbitals (12 atoms, 16 k-points, spin-polarised, light settings): 76 s on 4 vCPUs (Intel Xeon).", "Together these used 2.2 vCPU-hours."]}}